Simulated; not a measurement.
{"formula": "V2NiB2", "space_group": "P4/mbm", "property": "orbital make-up of the electronic states", "method": {"name": "r²SCAN, with Löwdin's projections of the states", "program": "our DFT code", "known_error": "In our tests on 61 crystals, our DFT code and VASP agreed within 0.05 eV on a centre and 1 point on a share nine times in ten, but another choice of orbitals often changes a share by 10 to 60% of itself, and typically moves a centre by 0.1 eV, or by 0.3 for an early metal's d and 0.7 for a metal's p."}, "notes": ["Our DFT code projects the states on free atoms' orbitals, made orthogonal by Löwdin's method, and our own script averages over energy, so counts and shares are approximate.", "A shell's centre is the mean energy of the middle 80% of its filled states, over all its element's atoms, and its marks are the means around their 10% and 90% points. Its count includes its share of the bonds, so a formally empty shell has one too.", "Energies are from the Fermi level, and states are counted down to −12 eV, or −17 for V 3d and B 2p. A shell may have gaps between its marks, so its centre is a mean and needn't be a level. Weight in a distant band can pull a mark far out, and the centre too.", "Densities of states are of both spins, and are converged to about 5%, except beside narrow peaks and in dips. Those at the Fermi level are averaged over about 0.1 eV, so beside a steep edge they take in its tail.", "The rest of the states lies in shells that aren't named, such as most elements' outer s, or in no orbital, as between the atoms. Most metals' empty p shells aren't projected on, so their neighbours' counts and shares take in part of that weight."], "structure": {"cell": {"a": 5.438, "c": 3.131}, "sites": [["V", "4g", 0.1769, 0.6769, 0], ["Ni", "2b", 0, 0, 0.5], ["B", "4h", 0.3858, 0.8858, 0.5]], "relaxed_in": "r²SCAN", "starting_structure": "a calculated one from the Alexandria database"}, "values": {"filled_shells": {"V 3d": {"electrons_per_atom": 3.9, "centre_eV": -2.46, "lower_mark_eV": -5.9, "upper_mark_eV": -0.3}, "Ni 3d": {"electrons_per_atom": 8.7, "centre_eV": -2.66, "lower_mark_eV": -4.4, "upper_mark_eV": -0.7}, "B 2p": {"electrons_per_atom": 2.7, "centre_eV": -4.2, "lower_mark_eV": -7.9, "upper_mark_eV": -1.8}}, "states_at_the_fermi_level_per_eV_per_atom": 0.71, "mean_states_per_eV_per_atom_in_ranges_from_the_fermi_level": {"−1.5 to 0 eV": 0.64, "−0.3 to 0 eV": 0.95, "0 to 0.3 eV": 0.6, "0 to 1.5 eV": 0.66}, "shares_at_the_fermi_level_percent": {"V 3d": 69, "Ni 3d": 23, "B 2p": 5, "the rest": 3}, "states_at_the_fermi_level_per_eV_per_atom_of_its_element": {"V 3d": 1.23, "Ni 3d": 0.83, "B 2p": 0.096}}, "ground_state": {"method": "r²SCAN", "program": "our DFT code", "energy_above_hull_meV_per_atom": 87, "magnetic_order": "none"}, "notes_on_the_results": {"notes": ["Within 1.5 eV of the Fermi level the density of states, per eV and atom and averaged over about 0.1 eV, is highest (1.21) at −0.30 eV. It stays above half of that from −0.68 to +0.13 eV. Within 1.5 eV of the Fermi level it is lowest (0.32) at −0.90 eV."]}, "run_times": {"this_property": ["Our DFT code, r²SCAN single point with density of states (10 atoms, 539 k-points, 3,024-point k-mesh for the density of states): 17 s on 16 vCPUs (Intel Xeon)."]}}